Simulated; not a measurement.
{"formula": "HfZrO4", "space_group": "P2_1", "property": "a dopant's or impurity's charge states, levels and formation energy", "of": {"defect": "K on Zr's site"}, "series": ["Guests on Zr's site in HfZrO4 (P2_1)", "K on Zr's site in different crystals"], "results": {"r²SCAN": {"method": {"name": "r²SCAN supercell at one k-point, searched from several starting structures in PBEsol, corrected for its size, and set against HSE06's band edges, with the energies of the states that are stable or nearly so from a larger supercell of 192 atoms", "program": "VASP 6.6.1 for the supercells and the alignment of the band edges, and our DFT code for the host's permittivities, gap in HSE06 and competing phases, with our own scripts for the search, the relaxations and the size correction", "known_error": "As it's run here, against 16 measured levels of s and p elements on a site (12 in Si or Ge), this method was 0.09 eV off on average, or 7% of the gap (34% at worst), where guessing mid-gap is 31% off. That passed our mark. It gave no value for 2 more. The tests of the method as it's run here weren't blind: the calculation, and our rules for which values count, were refined after results on those cases had been seen, though nothing was fitted to them. Localised holes have come out as much as 0.8 eV too deep, which for Zn in Ga₂O₃ was 108% of the measured depth. Formation energies were checked only for 8 interstitial 3d metals in Si, and were 0.43 eV (16%) from measured ones on average, and mostly too low.", "formation_energies": "They are VASP's, all raised by 0.11 eV, which is our DFT code's difference from it on single points at a charge of −3, each with its own elements. That is because VASP's PAW files here are lighter."}, "values": {"host_band_gap_in_HSE06_eV": 5.71, "stable_charges": [1, -2, -3], "further_charges_may_be_stable": true, "transition_levels": [{"charges": "+1/-2", "above_valence_band_eV": null, "below_conduction_band_eV": null}, {"charges": "-2/-3", "rests_on": "the carrier's orbital in the distorted cell without it, which avoids self-interaction", "above_valence_band_eV": 1.67, "below_conduction_band_eV": 4.03, "kind": "hole localised at the defect"}], "formation_energy_with_fermi_level_at_valence_band_top_eV": {"+1": 5.05, "-1": 7.2, "-2": 8.23, "-3": 9.9}, "formation_energy_with_fermi_level_in_mid_gap_eV": 1.34, "growth_for_these_energies": {"favours_the_defect": "most", "chemical_potentials_from_elements_at_0_K_eV": {"K": -2.19, "Zr": -9.04}, "in_equilibrium_with": ["the phases into which the crystal would decompose, in its place", "O₂ gas at 1000 K and 1 bar", "solid K₄Hf₅O₁₂ from the Materials Project", "solid ZrO₂ from the Materials Project", "solid HfO₂ from the Materials Project"]}, "unpaired_electrons": {"+1": 0, "-2": 1, "-3": 0}, "capture_of_a_carrier": {"charge_before": -2, "captures": "electron", "zero_phonon_line_eV": 4.03, "relaxation_energy_eV": 1.33, "mean_phonon_energy_meV": 63, "huang_rhys_factor": 21.2, "classical_barrier_to_nonradiative_capture_eV": 1.37, "emission_peak_if_radiative_eV": 2.7, "emission_width_at_300_K_eV": 0.74}}, "bader_charges": {"method": "Bader's partition of r²SCAN's density in our DFT code, on VASP's structures and spins, in units of e. They are usually much smaller than formal charges.", "by_the_cell's_charge": {"+3": {"guest": 0.82, "atom_that_it_replaces": 2.69, "nearest_neighbours": [{"element": "O", "count": 7, "mean_charge": -1.05, "in_the_perfect_crystal": -1.36}]}, "+1": {"guest": 0.82, "atom_that_it_replaces": 2.69, "nearest_neighbours": [{"element": "O", "count": 7, "mean_charge": -1.17, "in_the_perfect_crystal": -1.36}]}, "−3": {"guest": 0.79, "atom_that_it_replaces": 2.69, "nearest_neighbours": [{"element": "O", "count": 7, "mean_charge": -1.32, "in_the_perfect_crystal": -1.36}]}}}, "second_code": {"method": "Our DFT code repeated the stable states in r²SCAN as single points on VASP's structures and spins, with its own PAW files and its own energies of the elements. It then searched each for a lower electronic state, with the spin free and the atoms held. The structures, the band edges, any change in a larger supercell and any hydrogen-like estimate are taken from the first calculation, so those aren't checked. For a localised carrier only the closed shell at its structure was repeated, since its energy is taken from that.", "levels_above_valence_band": {"(−2/−3)": {"VASP_eV": 1.67, "dft_eV": 1.68, "difference_as_percent_of_the_gap": 0.2}}, "formation_energy_from_the_elements_in_mid_gap": {"VASP_eV": 8.09, "dft_eV": 8.2, "difference_as_percent": 1.4}, "search_by_charge": {"+3": "It found no state more than 0.05 eV lower.", "+1": "It found no state more than 0.05 eV lower.", "−3": "It found no state more than 0.05 eV lower."}}}, "HSE06": {"method": {"name": "HSE06 supercell at one k-point, with the atoms relaxed from where r²SCAN left them after a search in PBEsol, and corrected for its size, with r²SCAN's changes of energy in a larger supercell of 192 atoms", "program": "Our DFT code, after the semilocal runs in VASP 6.6.1, with our own scripts for the search, the relaxations and the size correction", "known_error": "As it's run here, against 18 measured levels of s and p elements on a site (13 in Si or Ge), this method was 0.08 eV off on average, or 9% of the gap (36% at worst), and mostly too high, where guessing mid-gap is 32% off. That passed our mark. The tests of the method as it's run here weren't blind: the calculation, and our rules for which values count, were refined after results on those cases had been seen, though nothing was fitted to them. It usually binds a localised hole less deeply than the study in r²SCAN does."}, "values": {"host_band_gap_eV": 5.74, "stable_charges": [3, 1, -1, -2, -3], "transition_levels": [{"charges": "+3/+1", "above_valence_band_eV": 0.74, "below_conduction_band_eV": 5.0}, {"charges": "+1/-1", "above_valence_band_eV": 1.21, "below_conduction_band_eV": 4.53}, {"charges": "-1/-2", "above_valence_band_eV": 1.47, "below_conduction_band_eV": 4.27}, {"charges": "-2/-3", "above_valence_band_eV": 1.51, "below_conduction_band_eV": 4.22}], "capture_of_a_carrier": {"charge_before": -2, "captures": "electron", "zero_phonon_line_eV": 4.22, "relaxation_energy_eV": 1.63, "mean_phonon_energy_meV": 65, "huang_rhys_factor": 25.3, "classical_barrier_to_nonradiative_capture_eV": 1.03, "emission_peak_if_radiative_eV": 2.59, "emission_width_at_300_K_eV": 0.83}, "further_charges_may_be_stable": true}}, "DD-RSH-CAM": {"method": {"name": "DD-RSH-CAM supercell at one k-point, with the atoms relaxed from where r²SCAN left them after a search in PBEsol, and corrected for its size, with r²SCAN's changes of energy in a larger supercell of 192 atoms", "program": "Our DFT code, after the semilocal runs in VASP 6.6.1, with our own scripts for the search, the relaxations and the size correction", "known_error": "As it's run here, against 16 measured levels of s and p elements on a site (13 in Si or Ge), this method was 0.10 eV off on average, or 10% of the gap (42% at worst), and mostly too high, where guessing mid-gap is 31% off. That passed our mark. It gave no value for 2 more. The tests of the method as it's run here weren't blind: the calculation, and our rules for which values count, were refined after results on those cases had been seen, though nothing was fitted to them. Localised holes have come out over 1 eV too deep, which for Li in MgO is over 150% of the measured depth."}, "values": {"host_band_gap_eV": 6.72, "stable_charges": [1, -1, -2, -3], "further_charges_may_be_stable": true, "transition_levels": [{"charges": "+1/-1", "above_valence_band_eV": 1.9, "below_conduction_band_eV": 4.82}, {"charges": "-1/-2", "above_valence_band_eV": 2.1, "below_conduction_band_eV": 4.62}, {"charges": "-2/-3", "above_valence_band_eV": 2.29, "below_conduction_band_eV": 4.43}], "capture_of_a_carrier": {"charge_before": -2, "captures": "electron", "zero_phonon_line_eV": 4.43, "relaxation_energy_eV": 1.69, "mean_phonon_energy_meV": 63, "huang_rhys_factor": 26.9, "classical_barrier_to_nonradiative_capture_eV": 1.11, "emission_peak_if_radiative_eV": 2.74, "emission_width_at_300_K_eV": 0.84}}}}, "agreement": "The functionals r²SCAN, HSE06 and DD-RSH-CAM agree that this defect can turn positive (a donor level) or negative (an acceptor level), but not on its charges: in r²SCAN it is stable at a charge of +1, −2 and −3; in HSE06 at +3, +1, −1, −2 and −3; in DD-RSH-CAM at +1, −1, −2 and −3. A level counts here however deep it is, and needn't dope the crystal. In r²SCAN and DD-RSH-CAM a state at a disputed charge isn't counted, so that difference may not be real. Further charges may be stable in each. Of the levels that can be compared, (−2/−3) differs most: r²SCAN, HSE06 and DD-RSH-CAM put it 29%, 26% and 34% of the way up their gaps, and differ by 8% of the gap. Levels that aren't settled in r²SCAN are left out of this comparison, and may differ more. These results aren't independent: the hybrids start from r²SCAN's structures and spins, or from each other's, and try no other charge, and r²SCAN takes HSE06's band edges.", "formation_energy_from_the_elements_in_mid_gap": {"about": "The guest comes from its element at 0 K, and any atom that it replaces returns to its own, so no compound limits their chemical potentials. The Fermi level is in the middle of HSE06's gap, and each method has its own lowest charge there. The elements have r²SCAN's structures and magnetic orders in each method, but for weak moments and moves worth under 0.05 eV, and any change that r²SCAN found in a larger supercell is added in each. Unless it's noted otherwise, the r²SCAN and rev-vdW-DF2 values are VASP's, shifted by our DFT code's difference from it on single points in r²SCAN. The HSE06 value comes from the same code and supercells as its levels, with no dispersion forces. The rev-vdW-DF2 value comes from single points in VASP on r²SCAN's structures and spins, at each charge within 0.5 eV of the lowest in r²SCAN. HSE06's and rev-vdW-DF2's formation energies haven't been checked against measurements. HSE06's value rests on elemental Zr, and a hybrid is poorly suited to a metal with partly filled d bands.", "r²SCAN": {"program": "VASP, shifted towards our DFT code", "charge": -3, "energy_eV": 8.2}, "HSE06": {"program": "our DFT code", "charge": -3, "energy_eV": 8.48, "by_charge_with_fermi_level_at_valence_band_top_eV": {"+3": 10.22, "+1": 11.69, "−1": 14.11, "−2": 15.57, "−3": 17.09}}, "rev-vdW-DF2": {"program": "VASP, shifted towards our DFT code", "charge": -3, "energy_eV": 7.61}, "agreement": {"on_the_sign": "they agree", "spread_eV": 0.87, "spread_as_percent_of_the_mean_size": 11}}, "explaining_quantities": {"about": "These are for the first supercell, and the charges that came out stable, except those whose energy is only an estimate. Each functional relaxes from the last one's structure, and stops once it's predicted to gain under 8 meV more (16 in r²SCAN, after its first step), so distances may be a few hundredths of an Å off its own minimum, or still the last one's. One k-point can split bonds that should be equal, by as much as 6% for a soft centre in a narrow gap, and so a splitting of that size doesn't show a real distortion. A guest's move off its site may be false too. Orbitals are Kohn–Sham ones at the supercell's one k-point, which misses the band edges, and count from that functional's own valence-band top with no correction for the cell's charge, so they aren't transition levels. The nearest atoms needn't all be bonded.", "host_band_edges_on_r²SCAN's_structure_with_the_mean_potentials_aligned": {"r²SCAN": {"valence_band_top_eV": 0.0, "conduction_band_bottom_eV": 4.57}, "HSE06": {"valence_band_top_eV": -0.73, "conduction_band_bottom_eV": 4.98}}, "host_static_permittivity_in_r²SCAN_principal_values": [20.5, 24.6, 25.8], "r²SCAN": {"moments_and_shares": "within VASP's atomic spheres", "nearest_atoms_of_the_replaced_atom_Å": {"O": [2.04, 2.14, 2.14, 2.15, 2.17, 2.27, 2.27]}, "by_charge": {"+3": {"is_settled": false, "nearest_atoms_Å": {"O": [2.34, 2.4, 2.45, 2.51, 2.63, 2.69, 2.72, 2.87]}, "guest_off_its_site_Å": 0.77, "largest_move_of_a_host_atom_Å": 1.43, "the_cell's_moment_μB": 0, "highest_filled_orbital": {"eV": 0.01, "percent_on_the_guest": 0}, "lowest_empty_orbital": {"eV": 3.54, "percent_on_the_guest": 3}}, "+1": {"nearest_atoms_Å": {"O": [2.35, 2.42, 2.46, 2.48, 2.63, 2.69, 2.75]}, "guest_off_its_site_Å": 0.39, "largest_move_of_a_host_atom_Å": 2.05, "the_cell's_moment_μB": 0, "highest_filled_orbital": {"eV": 0.0, "percent_on_the_guest": 0}, "lowest_empty_orbital": {"eV": 3.32, "percent_on_the_guest": 1}}, "-2": {"nearest_atoms_Å": {"O": [2.3, 2.37, 2.44, 2.49, 2.52, 2.53, 2.53]}, "guest_off_its_site_Å": 0.16, "largest_move_of_a_host_atom_Å": 0.46, "percent_of_the_trapped_carrier_on_the_guest": 6}, "-3": {"no_atom_moved_in_this_functional": true, "nearest_atoms_Å": {"O": [2.28, 2.36, 2.46, 2.49, 2.5, 2.51, 2.52]}, "guest_off_its_site_Å": 0.09, "largest_move_of_a_host_atom_Å": 0.44, "the_cell's_moment_μB": 0, "highest_filled_orbital": {"eV": 0.19, "percent_on_the_guest": 2}, "lowest_empty_orbital": {"eV": 4.63, "percent_on_the_guest": 0}}}}, "HSE06": {"moments_and_shares": "Hirshfeld's and Voronoi's, in our DFT code", "nearest_atoms_of_the_replaced_atom_Å": {"O": [2.04, 2.13, 2.14, 2.15, 2.16, 2.25, 2.26]}, "by_charge": {"+3": {"nearest_atoms_Å": {"O": [2.34, 2.39, 2.45, 2.5, 2.62, 2.71, 2.74, 2.87]}, "guest_off_its_site_Å": 0.76, "largest_move_of_a_host_atom_Å": 1.44, "the_cell's_moment_μB": 0, "highest_filled_orbital": {"eV": 0.04, "percent_on_the_guest": 0}, "lowest_empty_orbital": {"eV": 5.39, "percent_on_the_guest": 2}}, "+1": {"nearest_atoms_Å": {"O": [2.34, 2.41, 2.46, 2.46, 2.63, 2.67, 2.76]}, "guest_off_its_site_Å": 0.4, "largest_move_of_a_host_atom_Å": 2.02, "the_cell's_moment_μB": 0, "highest_filled_orbital": {"eV": 0.05, "percent_on_the_guest": 1}, "lowest_empty_orbital": {"eV": 5.26, "percent_on_the_guest": 1}}, "-1": {"nearest_atoms_Å": {"O": [2.36, 2.43, 2.46, 2.47, 2.54, 2.71, 2.73, 2.82]}, "guest_off_its_site_Å": 0.42, "largest_move_of_a_host_atom_Å": 2.03, "the_cell's_moment_μB": 0, "highest_filled_orbital": {"eV": 0.02, "percent_on_the_guest": 1}, "lowest_empty_orbital": {"eV": 5.76, "percent_on_the_guest": 4}}, "-2": {"nearest_atoms_Å": {"O": [2.32, 2.37, 2.44, 2.5, 2.51, 2.54, 2.55]}, "guest_off_its_site_Å": 0.17, "largest_move_of_a_host_atom_Å": 0.5, "the_cell's_moment_μB": 1, "moment_on_the_guest_μB": 0.04, "highest_filled_orbital": {"eV": 0.0, "percent_on_the_guest": 0}, "lowest_empty_orbital": {"eV": 2.75, "percent_on_the_guest": 4}}, "-3": {"nearest_atoms_Å": {"O": [2.29, 2.36, 2.44, 2.49, 2.5, 2.5, 2.52]}, "guest_off_its_site_Å": 0.09, "largest_move_of_a_host_atom_Å": 0.44, "the_cell's_moment_μB": 0, "highest_filled_orbital": {"eV": 0.15, "percent_on_the_guest": 2}, "lowest_empty_orbital": {"eV": 5.82, "percent_on_the_guest": 0}}}}, "DD-RSH-CAM": {"moments_and_shares": "Hirshfeld's and Voronoi's, in our DFT code", "nearest_atoms_of_the_replaced_atom_Å": {"O": [2.03, 2.12, 2.12, 2.13, 2.16, 2.25, 2.29]}, "by_charge": {"+3": {"is_settled": false, "nearest_atoms_Å": {"O": [2.34, 2.39, 2.45, 2.51, 2.6, 2.7, 2.79, 2.9]}, "guest_off_its_site_Å": 0.72, "largest_move_of_a_host_atom_Å": 1.46, "the_cell's_moment_μB": 0, "highest_filled_orbital": {"eV": -0.03, "percent_on_the_guest": 0}, "lowest_empty_orbital": {"eV": 6.48, "percent_on_the_guest": 2}}, "+1": {"nearest_atoms_Å": {"O": [2.35, 2.4, 2.47, 2.47, 2.62, 2.68, 2.73]}, "guest_off_its_site_Å": 0.37, "largest_move_of_a_host_atom_Å": 2.04, "the_cell's_moment_μB": 0, "highest_filled_orbital": {"eV": 0.0, "percent_on_the_guest": 0}, "lowest_empty_orbital": {"eV": 6.32, "percent_on_the_guest": 2}}, "-1": {"nearest_atoms_Å": {"O": [2.36, 2.43, 2.47, 2.48, 2.52, 2.7, 2.7, 2.81]}, "guest_off_its_site_Å": 0.38, "largest_move_of_a_host_atom_Å": 2.05, "the_cell's_moment_μB": 0, "highest_filled_orbital": {"eV": -0.03, "percent_on_the_guest": 0}, "lowest_empty_orbital": {"eV": 6.72, "percent_on_the_guest": 5}}, "-2": {"nearest_atoms_Å": {"O": [2.31, 2.37, 2.45, 2.5, 2.51, 2.53, 2.53]}, "guest_off_its_site_Å": 0.15, "largest_move_of_a_host_atom_Å": 0.48, "the_cell's_moment_μB": 1, "moment_on_the_guest_μB": 0.04, "highest_filled_orbital": {"eV": -0.01, "percent_on_the_guest": 0}, "lowest_empty_orbital": {"eV": 4.22, "percent_on_the_guest": 4}}, "-3": {"nearest_atoms_Å": {"O": [2.3, 2.37, 2.46, 2.49, 2.5, 2.5, 2.53]}, "guest_off_its_site_Å": 0.09, "largest_move_of_a_host_atom_Å": 0.44, "the_cell's_moment_μB": 0, "highest_filled_orbital": {"eV": 0.13, "percent_on_the_guest": 1}, "lowest_empty_orbital": {"eV": 6.82, "percent_on_the_guest": 0}}}}}, "structure": {"host": {"relaxed_in": "r²SCAN", "relaxed_by": "our DFT code", "cell": {"a": 5.051, "b": 5.078, "c": 5.266, "beta": 90.03}, "sites": [["Hf", "2a", 0.2324, 0, 0.032], ["Zr", "2a", 0.234, 0.501, 0.4687], ["O", "2a", 0.0368, 0.2497, 0.7328], ["O", "2a", 0.0386, 0.7501, 0.7708], ["O", "2a", 0.428, 0.1385, 0.3663], ["O", "2a", 0.4337, 0.6431, 0.1328]], "starting_structure": "an ordered model of a disordered alloy, made by putting other elements into a structure from the Materials Project or the Crystallography Open Database and relaxing it with the learned potential PET-OMat"}, "defect_in_r²SCAN": {"supercell_vectors_Å": [[-0.005, 0.0, 10.532], [10.099, 0.0, 5.265], [-0.002, 10.155, 5.266]], "the_16_nearest_atoms_from_the_guest_by_charge_Å": {"+3, not settled": [["O", -1.5, 1.79, 0.13], ["O", 0.41, 1.29, -1.98], ["O", -1.76, -0.98, 1.39], ["O", 0.91, -1.49, 1.8], ["O", -2.01, -0.82, -1.48], ["O", 0.38, -2.5, -0.93], ["O", 1.99, 1.32, 1.29], ["O", -1.69, 1.68, 1.59], ["Zr", 2.21, -2.3, 0.33], ["O", 2.83, -0.92, -1.3], ["Hf", -0.87, -2.06, -2.6], ["Hf", 1.82, 0.0, 2.92], ["Hf", 1.98, 0.43, -2.79], ["O", 0.29, 1.22, 3.34], ["O", 2.97, 1.66, -1.2], ["Hf", -0.76, -2.18, 2.82]], "+1": [["O", -1.4, -1.4, 1.28], ["O", 0.59, 0.73, -2.23], ["O", -1.42, 1.39, 1.46], ["O", 1.82, 0.97, -1.38], ["O", -1.67, -1.31, -1.55], ["O", 1.32, -1.73, 1.58], ["O", -1.84, 1.39, -1.49], ["O", 0.77, -2.92, -1.09], ["O", 0.71, 0.75, 3.07], ["O", 0.64, 3.24, -0.83], ["Hf", -2.62, -0.02, 2.35], ["Hf", 2.41, -0.17, 2.6], ["Zr", 2.44, 2.64, -0.01], ["Zr", -2.6, 2.5, 0.07], ["Zr", -2.61, -2.52, 0.06], ["Hf", -0.42, 2.6, -2.57]], "-2": [["O", 2.06, 0.68, 0.77], ["O", -1.23, -1.38, 1.48], ["O", 1.03, 0.91, -2.02], ["O", -1.27, 1.39, 1.64], ["O", 0.86, -2.27, -0.66], ["O", -1.59, -1.37, -1.41], ["O", -1.65, 1.38, -1.34], ["O", 1.55, -1.81, 2.01], ["O", 0.87, 3.27, -0.64], ["Hf", -0.13, 2.52, -2.39], ["Hf", -0.16, -2.56, -2.36], ["Zr", -2.43, 2.5, 0.22], ["O", 0.87, 0.69, 3.31], ["Zr", -2.44, -2.5, 0.24], ["Hf", -2.46, -0.02, 2.54], ["O", -3.46, 0.68, 0.76]], "-3": [["O", 1.92, 0.84, 0.9], ["O", -1.19, -1.35, 1.52], ["O", 1.11, 0.96, -1.97], ["O", -1.56, -1.36, -1.39], ["O", -1.59, 1.43, -1.3], ["O", 0.92, -2.25, -0.62], ["O", -1.22, 1.42, 1.69], ["O", 1.61, -1.76, 2.04], ["Hf", -0.09, -2.54, -2.33], ["Zr", -2.4, -2.49, 0.28], ["Hf", -0.06, 2.57, -2.33], ["Zr", -2.37, 2.54, 0.27], ["O", 0.95, 3.34, -0.6], ["Hf", -2.41, 0.02, 2.59], ["Hf", -2.36, 0.05, -2.66], ["O", -3.41, 0.71, 0.81]]}}}, "notes": {"on all the methods": ["Charges from +3 to −3 were calculated, in a supercell of 96 atoms whose images lie 10.5 Å apart. There, at one mean-value k-point, away from Γ, VASP relaxed 153 defect structures with PBEsol, and then, with r²SCAN, the best at each charge that the defect held. A relaxation stops, often at its first step in the second functional, once it is predicted to gain under 4 meV more in the first or 8 meV in the second (16 after its first step), and that gain is counted. One that runs out of steps may have up to 50 meV left. The size correction (after Kumagai and Oba) uses a static permittivity of 20 to 26 by axis. Of the structures in PBEsol, 56 began from random distortions, at charges of +3, +2, +1, −1, −2 and −3, and 32 of these came to no usable end. Where PBEsol left other forms near the best there, the lowest few were relaxed in r²SCAN too. Last, at +1, 16 in PBEsol began with two of the host's O atoms joined, which led to a lower state at a charge of +1. That stage, with its finds carried to nearby charges, lowered the first supercell's own state by 0.37 eV at +1. Since the first supercell's size can decide between close structures, two more of them, at a charge of +3, were relaxed in r²SCAN in a larger one too. For the charge +3 such a structure lies 0.19 eV (3% of HSE06's gap) below the earlier choice there, and 0.31 eV above it in the first supercell. It takes that one's place in both cells. A structure that was replaced didn't go on to the hybrids, in which it could be the lower.", "Only the nearest neighbours are listed, so longer bonds may be left out.", "Every value leaves out spin–orbit coupling, which in r²SCAN narrows the host's gap by 0.03 eV (1%).", "The host was relaxed with its symmetry kept. On a coarser k-mesh that both codes took, VASP's gap with the supercell's PAW files differs from our DFT code's in HSE06 by −0.027 eV (−0.5%), and in DD-RSH-CAM by −0.045 eV (−0.7%). The conduction-band bottom is set by our DFT code's gap, so depths below it from VASP's cells would change by as much against VASP's own.", "DD-RSH-CAM's share of exact exchange comes from the electronic permittivity in r²SCAN, and wasn't made self-consistent. Fitted to the screening in the random-phase approximation on r²SCAN's bands, its inverse range is 1.51 Å⁻¹.", "The search can still miss a lower structure. In 91 settled defects of a random sample, twelve further random starting structures at each charge that they held lowered the least energy at some Fermi level by over 0.1 eV in 11, in r²SCAN's first supercell. The median of those falls was 0.4 eV (17% of the gap), and the largest 1.9 eV. Counting unstable charges too, 27 of 424 states fell by over 0.1 eV. This record's values include no such further random structures.", "At a charge of +1, the search's last stage replaced its earlier state, for a gain of under 0.5 eV. That earlier state could still be the lower in a larger supercell or a hybrid.", "To scale any error here, 0.1 eV is 1.8% of this crystal's gap in HSE06. The tests and other runs of ours that the methods' notes cite mostly used earlier builds of the programs."], "on r²SCAN": ["Aligned by the mean electrostatic potential, HSE06's valence-band top lies 0.73 eV below r²SCAN's, and its conduction-band bottom 0.41 eV above r²SCAN's, whose gap is 4.57 eV with the supercell's settings. Unless it is said below, a deep level stays put while those edges move, so its depth changes by that edge's shift.", "With r²SCAN, VASP also relaxed the states that are stable or nearly so in a larger supercell, of 192 atoms whose images lie 14.3 Å apart, and corrected them likewise. That changed their energies by +0.05 eV at +3, +0.45 eV at +2, +0.05 eV at +1, +0.04 eV at 0, +0.06 eV at −1, −0.04 eV at −2, −0.06 eV at −2 with the hole trapped, −0.05 eV at −2 with the hole trapped in another way and −0.09 eV at −3. The results include those changes, while the structures and the relaxation that follows a capture are the first cell's. Any other charge takes the change of the nearest one that was repeated without a trapped carrier, or of that one's earlier structure where the larger cell chose another. Counting from the valence-band top, and with the structures that the larger cell chose, the first cell alone gave (+3/+1) at 0.56 eV; (+1/−1) at 1.07 eV; (−1/−2) unsettled at 1.15 eV; (−2/−3) at 1.71 eV. Not all of that is settled.", "The level (+1/−2) isn't settled, since if the localised hole comes out too deep, it comes out too near the valence band. The crossing (+1/−3) doesn't depend on that, and lies 1.21 eV above the valence-band top. At the level (−2/−3) the hole is localised on a single O (one with 1 Hf, 1 K and 1 Zr neighbours). Its energy is taken from the orbital that it empties, in the distorted cell with that orbital filled, since r²SCAN would spread it out, and moves with the valence-band top from r²SCAN to HSE06.", "At a charge of −3, it has 7 O at 2.28 to 2.52 Å, where Zr had 7 O at 2.04 to 2.26 Å. At a charge of +1, it has 7 O at 2.35 to 2.75 Å, where Zr had 7 O at 2.04 to 2.26 Å (of which 1 O is now 3.21 Å away), and lies 0.4 Å off the site, and one O atom has moved 2.0 Å off its site, and two O have formed a bond of 1.50 Å. At a charge of +3, it has 7 O at 2.34 to 2.72 Å, where Zr had 7 O at 2.04 to 2.26 Å (of which 1 O is now 2.87 Å away), and lies 0.8 Å off the site, and 2 O atoms have moved 1.1 to 1.4 Å off their sites, and two O have formed a bond of 1.48 Å. At a charge of −2 the defect has the localised hole. 56% of its orbital is on one O, with 22% on another O and 6% on one K nearby. The first O's bond to Zr, of 1.97 Å, lengthens by 0.14 Å, its bond to Hf, of 1.98 Å, lengthens by 0.08 Å, and its bond to K, of 2.28 Å, lengthens by 0.02 Å. The O moves 0.24 Å relative to those neighbours.", "At a charge of −1 it or the atoms near it can rearrange, but the best such structure that was found misses being stable by 0.02 eV where it comes nearest: it has 8 O at 2.37 to 2.84 Å, where Zr had 7 O at 2.04 to 2.26 Å, and lies 0.4 Å off the site, and one O atom has moved 2.0 Å off its site, and two O have formed a bond of 1.52 Å.", "These energies put the crystal 19 meV per atom above its competing phases of other formulas, which is within the functional's error, so it is taken as level with them, which narrows the chemical potentials' range or fixes them.", "At a charge of −2 the defect can capture an electron from the conduction-band bottom, which frees 4.03 eV. The atoms then move, by 2.9 amu^½ Å in mass-weighted distance, and give 1.33 eV to phonons, so the emission peaks at 2.70 eV. Of that relaxation, 0.25 eV is the correction for the cell's size, mostly for the ions' polarisation beyond it. The motion and its forces are only those within the cell. By the forces that set off that motion, the phonons' mean energy is 63 meV, and so the Huang–Rhys factor is 21. That makes the band 0.68 eV wide at half its height in the cold, and 0.74 eV at 300 K. The two states' parabolas cross 1.4 eV up, which is the classical barrier to capture without light. Any error in HSE06's gap passes into these energies. Stiff modes rule the phonons' mean energy, so the Huang–Rhys factor is a lower bound. The electron is taken from its band's edge, though by this method it first traps itself in this crystal, by 0.38 eV, which would lower the zero-phonon line by as much. In our tests of an earlier version of this method in GaN, emission peaks were 0.15 to 0.9 eV too low, or 4 to 26% of its gap.", "At a charge of +3, some of the holes are in a bond between the host's own O atoms. In r²SCAN the lowest such bond that we found in the perfect crystal, calculated likewise, has its own level (+2/0) 0.51 eV above the valence-band top. The defect's state in r²SCAN lies only 0.09 eV lower than it would with such holes in such bonds far away, so they are taken as the host's, and that method counts no charge from +3 up. By this method a hole also traps itself in the perfect crystal, by 0.58 eV, so no more than the rest of its depth binds it to the defect. Whether a charge more positive than +1 is stable isn't known, since that turns on an energy that this method can't give.", "These numbers aren't settled, and are only for information. With the Fermi level at the valence-band top, the formation energy came out at 3.94 eV at a charge of +3, 5.12 eV at +2 and 6.96 eV at 0. Counted from the valence-band top, the runs put the level (+3/+1) at 0.56 eV and the level (+1/−2) at 1.06 eV.", "O₂ is taken as no richer than at 1000 K and 1 bar, and all else is at 0 K. With the Fermi level less than 2.41 eV below the conduction-band bottom its energy is below zero, so it would form until it had pushed the Fermi level back.", "HSE06 often makes so wide a gap too narrow, by a few tenths of an eV or, in the widest, by over 2 eV, so levels may lie further from one edge or both than is given, and one just inside the true gap may be missed. The edges' error also passes into the formation energies of charged states, and of those with a shallow or localised carrier.", "The chemical potentials rest on energies at 0 K in r²SCAN, by our DFT code, of the elements, the host and any competing phases, each relaxed within its symmetry and searched for lower magnetic states in small cells. Those phases were picked from lists of known and predicted crystals by earlier calculations and learned potentials' estimates, so one may have been missed. Unmeasured cells that seem to be only the host with a little of the guest weren't counted.", "Between the charges +3 and +1 this K's Bader charge changes by only 0.01 e, so the carriers that make that difference probably lie mostly on the host's atoms.", "Between the charges +1 and −3 this K's Bader charge changes by only 0.03 e, so the carriers that make that difference probably lie mostly on the host's atoms.", "This K has no valence electron left to give once the defect's charge is −3, so at +1 and +3 the further holes are on the host's atoms."], "on HSE06": ["Our DFT code then relaxed the perfect cell and eight of the defect's structures in HSE06, on the same lattice. The perfect cell's atoms moved by up to 0.02 Å, which gained 0.13 eV, and the defect's structures were given the same moves beforehand. The valence-band top and the gap of 5.74 eV are HSE06's by our DFT code for the crystal's own cell, whose atoms were relaxed likewise, but on a k-mesh and with its symmetry kept. That widened the gap by 0.03 eV.", "At each structure's end our DFT code searched for a lower electronic state, with the net spin free. The atoms were held in that search, so it can miss a state that is lower only once they have moved. For the states that count it found none more than 0.03 eV lower.", "With r²SCAN, VASP also relaxed the states that are stable or nearly so in a larger supercell, of 192 atoms whose images lie 14.3 Å apart, and corrected them likewise. That changed their energies by +0.05 eV at +3, +0.45 eV at +2, +0.05 eV at +1, +0.04 eV at 0, +0.06 eV at −1, −0.05 eV at −2 and −0.09 eV at −3. HSE06 wasn't run in that cell, and its energies at those charges are given the same changes. Any other charge takes the change of the nearest one that was repeated without a trapped carrier, or of that one's earlier structure where the larger cell chose another. Where its own hole is spread and not trapped, that state takes the change of the one without it.", "As the Fermi level rises through the gap, the defect's charge goes from +3 to +1, then −1, then −2, then −3. (+3/+1) lies 0.74 eV above the valence-band top and 5.00 eV below the conduction-band bottom. It takes more than one electron at once (negative U), and there the charge +2 lies 0.93 eV higher. (+1/−1) lies 1.21 eV above the valence-band top and 4.53 eV below the conduction-band bottom. It takes more than one electron at once (negative U), and there the charge 0 lies 0.28 eV higher. (−1/−2) lies 1.47 eV above the valence-band top and 4.27 eV below the conduction-band bottom. (−2/−3) lies 1.51 eV above the valence-band top and 4.22 eV below the conduction-band bottom.", "Counting from the valence-band top, the study from r²SCAN's energies, in HSE06's gap of 5.71 eV on r²SCAN's structure, has (+3/+1) at 0.56 eV; (+1/−2) unsettled at 1.06 eV; (−2/−3) at 1.67 eV. That study's energy at a charge of −2 isn't plain r²SCAN's, whose self-interaction tends to spread a carrier. The trapped hole's energy is taken from its orbital, as calculated in the same structure without that carrier. Not all of that study's levels are settled.", "At a charge of −3, it has 7 O at 2.29 to 2.52 Å, where Zr had 7 O at 2.03 to 2.26 Å. At a charge of −2, with one unpaired electron and 90% of the atoms' spin on two O, it has 7 O at 2.32 to 2.55 Å, where Zr had 7 O at 2.03 to 2.26 Å. At a charge of −1, it has 8 O at 2.36 to 2.82 Å, where Zr had 7 O at 2.03 to 2.26 Å, and lies 0.4 Å off the site, and one O atom has moved 2.0 Å off its site, and two O have formed a bond of 1.44 Å. At a charge of +1, it has 7 O at 2.34 to 2.76 Å, where Zr had 7 O at 2.03 to 2.26 Å (of which 1 O is now 3.23 Å away), and lies 0.4 Å off the site, and one O atom has moved 2.0 Å off its site, and two O have formed a bond of 1.44 Å. At a charge of +3, it has 7 O at 2.34 to 2.74 Å, where Zr had 7 O at 2.03 to 2.26 Å (of which 1 O is now 2.87 Å away), and lies 0.8 Å off the site, and 3 O atoms have moved 1.1 to 1.4 Å off their sites, and two O have formed a bond of 1.43 Å.", "The defect's own relaxation in HSE06 gained 0.13 eV at +3, 0.10 eV at +2, 0.11 eV at +1, 0.20 eV at 0, 0.07 eV at −1, 0.03 eV at −2 and 0.01 eV at −3. With self-interaction taken out, the study in r²SCAN traps a hole 1.67 eV from the valence-band top, at a charge of −2. Methods can differ by half an eV or more on such a carrier, even on one structure.", "At a charge of −2 the defect can capture an electron from the conduction-band bottom, which frees 4.22 eV. The atoms then move, by 3.2 amu^½ Å in mass-weighted distance, and give 1.63 eV to phonons, so the emission peaks at 2.59 eV. Of that relaxation, 0.27 eV is the correction for the cell's size, mostly for the ions' polarisation beyond it. The motion and its forces are only those within the cell. By the forces that set off that motion, the phonons' mean energy is 65 meV, and so the Huang–Rhys factor is 25. That makes the band 0.76 eV wide at half its height in the cold, and 0.83 eV at 300 K. The two states' parabolas cross 1.0 eV up, which is the classical barrier to capture without light. Any error in HSE06's gap passes into these energies. Stiff modes rule the phonons' mean energy, so the Huang–Rhys factor is a lower bound. This hybrid's light, as it's calculated here, wasn't checked against measurement.", "The charge −2 is stable by only 0.02 eV, which is within this method's error, so it may not be stable at all. In the study in r²SCAN, the last hole at a charge of +3 is bound hardly more deeply, if at all, than one that traps itself in the perfect crystal, which gains 0.58 eV with its self-interaction avoided. So it may belong or pass to the host, and that charge may not be stable. HSE06 often makes so wide a gap too narrow, by a few tenths of an eV or, in the widest, by over 2 eV, so levels may lie further from one edge or both than is given, and one just inside the true gap may be missed.", "The search didn't go past a charge of +3, at which two O are bonded to each other. Such a state can often take a further hole, so a higher charge may be stable.", "The search can miss holes that are trapped on separate anions, and the hybrid was given a further start for them only where its notes say so, on one choice of atoms. So a state with several holes may lie lower than any here, by some tenths of an eV or more, which would move or add levels on the valence band's side.", "At a charge of +3, some of the holes are in a bond between the host's own O atoms. In HSE06 the lowest such bond that we found in the perfect crystal, calculated likewise, has its own level (+2/0) 0.65 eV above the valence-band top. To move two of the defect's holes into one far away would cost 0.17 eV at +3. The perfect crystal wasn't tried with several such bonds, which may attract each other, so a level at which a second one forms may still be the host's.", "This K has no valence electron left to give once the defect's charge is −3, so at −1, +1 and +3 the further holes are on the host's atoms."], "on DD-RSH-CAM": ["Our DFT code then relaxed the perfect cell and eight of the defect's structures in DD-RSH-CAM, on the same lattice. The perfect cell's atoms moved by up to 0.06 Å, which gained 0.25 eV, and the defect's structures were given the same moves beforehand. The valence-band top and the gap of 6.72 eV are DD-RSH-CAM's by our DFT code for the crystal's own cell, whose atoms were relaxed likewise, but on a k-mesh and with its symmetry kept. That widened the gap by 0.06 eV. DD-RSH-CAM's share of exact exchange falls from 100% at short range to 20% at long range, which is the inverse of the crystal's electronic permittivity, and is half way between at 0.3 Å. Where a band edge is made of d levels whose shell isn't full, DD-RSH-CAM's gap can be far too wide: by 1 to 3 eV in the monoxides from MnO to NiO (Liu et al., 2020, J. Phys.: Condens. Matter 32, 015502). In our tests it is 0.7 eV too wide in TiO₂, whose shell is empty, and in LiCoO₂, whose cobalt has no moment, it is 6.5 eV where HSE06 gives 4.2.", "At a charge of +3, some of the holes are in a bond between the host's own O atoms. In DD-RSH-CAM the lowest such bond that we found in the perfect crystal, calculated likewise, has its own level (+2/0) 1.34 eV above the valence-band top. The defect's state in DD-RSH-CAM lies only 0.12 eV lower than it would with such holes in such bonds far away, so they are taken as the host's, and that method counts no charge from +3 up. Whether a charge more positive than +1 is stable isn't known.", "At each structure's end our DFT code searched for a lower electronic state, with the net spin free. The atoms were held in that search, so it can miss a state that is lower only once they have moved. For the states that count it found none more than 0.03 eV lower.", "With r²SCAN, VASP also relaxed the states that are stable or nearly so in a larger supercell, of 192 atoms whose images lie 14.3 Å apart, and corrected them likewise. That changed their energies by +0.05 eV at +3, +0.45 eV at +2, +0.05 eV at +1, +0.04 eV at 0, +0.06 eV at −1, −0.05 eV at −2 and −0.09 eV at −3. DD-RSH-CAM wasn't run in that cell, and its energies at those charges are given the same changes. Any other charge takes the change of the nearest one that was repeated without a trapped carrier, or of that one's earlier structure where the larger cell chose another. Where its own hole is spread and not trapped, that state takes the change of the one without it.", "As the Fermi level rises through the gap, the defect's charge seems to go from +3 to +1, then −1, then −2, then −3. (+3/+1) isn't settled, and came out 1.40 eV above the valence-band top and 5.32 eV below the conduction-band bottom. It takes more than one electron at once (negative U), and there the charge +2 lies 1.05 eV higher. (+1/−1) lies 1.90 eV above the valence-band top and 4.82 eV below the conduction-band bottom. It takes more than one electron at once (negative U), and there the charge 0 lies 0.30 eV higher. (−1/−2) lies 2.10 eV above the valence-band top and 4.62 eV below the conduction-band bottom. (−2/−3) lies 2.29 eV above the valence-band top and 4.43 eV below the conduction-band bottom.", "Counting from the valence-band top, the study from r²SCAN's energies, in HSE06's gap of 5.7 eV, has (+3/+1) at 0.56 eV; (+1/−2) unsettled at 1.06 eV; (−2/−3) at 1.67 eV. That puts (+3/+1) 5.15 eV and (−2/−3) 4.03 eV below HSE06's conduction-band bottom. That study's energy at a charge of −2 isn't plain r²SCAN's, whose self-interaction tends to spread a carrier. The trapped hole's energy is taken from its orbital, as calculated in the same structure without that carrier. Not all of that study's levels are settled.", "At a charge of −3, it has 7 O at 2.30 to 2.53 Å, where Zr had 7 O at 2.03 to 2.29 Å. At a charge of −2, with one unpaired electron and 70% of the atoms' spin on one O, it has 7 O at 2.31 to 2.53 Å, where Zr had 7 O at 2.03 to 2.29 Å. At a charge of −1, it has 8 O at 2.36 to 2.81 Å, where Zr had 7 O at 2.03 to 2.29 Å, and lies 0.4 Å off the site, and one O atom has moved 2.0 Å off its site, and two O have formed a bond of 1.44 Å. At a charge of +1, it has 7 O at 2.35 to 2.73 Å, where Zr had 7 O at 2.03 to 2.29 Å (of which 1 O is now 3.21 Å away), and lies 0.4 Å off the site, and one O atom has moved 2.0 Å off its site, and two O have formed a bond of 1.44 Å. At a charge of +3, it has 7 O at 2.34 to 2.79 Å, where Zr had 7 O at 2.03 to 2.29 Å (of which 1 O is now 2.90 Å away), and lies 0.7 Å off the site, and 3 O atoms have moved 1.1 to 1.5 Å off their sites, and two O have formed a bond of 1.42 Å.", "The defect's own relaxation in DD-RSH-CAM gained 0.24 eV at +3, 0.18 eV at +2, 0.17 eV at +1, 0.33 eV at 0, 0.12 eV at −1, 0.06 eV at −2 and 0.04 eV at −3. With self-interaction taken out, the study in r²SCAN traps a hole 1.67 eV from the valence-band top, at a charge of −2. Methods can differ by half an eV or more on such a carrier, even on one structure.", "At a charge of −2 the defect can capture an electron from the conduction-band bottom, which frees 4.43 eV. The atoms then move, by 3.2 amu^½ Å in mass-weighted distance, and give 1.69 eV to phonons, so the emission peaks at 2.74 eV. Of that relaxation, 0.28 eV is the correction for the cell's size, mostly for the ions' polarisation beyond it. The motion and its forces are only those within the cell. By the forces that set off that motion, the phonons' mean energy is 63 meV, and so the Huang–Rhys factor is 27. That makes the band 0.77 eV wide at half its height in the cold, and 0.84 eV at 300 K. The two states' parabolas cross 1.1 eV up, which is the classical barrier to capture without light. Any error in DD-RSH-CAM's gap passes into these energies. Stiff modes rule the phonons' mean energy, so the Huang–Rhys factor is a lower bound. This hybrid's light, as it's calculated here, wasn't checked against measurement.", "The charge −2 is stable by only 0.09 eV, which is within this method's error, so it may not be stable at all.", "The search can miss holes that are trapped on separate anions, and the hybrid was given a further start for them only where its notes say so, on one choice of atoms. So a state with several holes may lie lower than any here, by some tenths of an eV or more, which would move or add levels on the valence band's side.", "This K has no valence electron left to give once the defect's charge is −3, so at −1, +1 and +3 the further holes are on the host's atoms."]}, "run_times": ["HSE06 single point, with a search for lower states, in our DFT code, 2 runs (96 atoms): 455 to 774 s each on 8 vCPUs (AMD EPYC, Intel Xeon).", "HSE06 relaxation, with a search for lower states, in our DFT code, 9 runs (96 atoms): 505 to 3,831 s each on 8 vCPUs (AMD EPYC, Intel Xeon).", "HSE06 band edges of the host in our DFT code (12 atoms): 17 s on 16 vCPUs (AMD EPYC).", "HSE06 relaxation of the host's own cell in our DFT code (12 atoms): 60 s on 8 vCPUs (Intel Xeon).", "HSE06 band edges of the host in our DFT code (12 atoms): 54 s on 8 vCPUs (Intel Xeon).", "DD-RSH-CAM single point, with a search for lower states, in our DFT code, 2 runs (96 atoms): 357 to 1,252 s each on 8 vCPUs (AMD EPYC).", "DD-RSH-CAM relaxation, with a search for lower states, in our DFT code, 9 runs (96 atoms): 1,147 to 8,475 s each on 8 vCPUs (AMD EPYC, Intel Xeon).", "DD-RSH-CAM band edges of the host in our DFT code (12 atoms): 31 s on 16 vCPUs (AMD EPYC).", "DD-RSH-CAM relaxation of the host's own cell in our DFT code (12 atoms): 119 s on 8 vCPUs (AMD EPYC).", "DD-RSH-CAM band edges of the host in our DFT code (12 atoms): 67 s on 8 vCPUs (AMD EPYC).", "HSE06 single point of a reference in our DFT code, 2 runs (1 to 2 atoms): 16 to 41 s each on 8 vCPUs (AMD EPYC).", "r²SCAN single point, with a search for lower states, in our DFT code, 5 runs (96 atoms): 56 to 282 s each on 8 vCPUs (AMD EPYC, Intel Xeon).", "r²SCAN single point of a reference in our DFT code, 2 runs (1 to 2 atoms): 4 to 8 s each on 8 vCPUs (AMD EPYC).", "G₀W₀ of the host in our DFT code (12 atoms): 27 s on 16 vCPUs (AMD EPYC).", "G₀W₀ of a doped supercell in our DFT code, 2 runs (96 atoms): 238 to 339 s each on 16 vCPUs (Intel Xeon)."]}